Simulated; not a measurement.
{"title": "Bi dissolved in Ti₅Si₃", "series": ["Bi in silicides, on a metal's site", "Bi in silicides, on a non-metal's site", "Guests in Ti₅Si₃, on the Si site", "Guests in Ti₅Si₃, on the Ti site"], "method": "Plane-wave PAW DFT in our DFT code, in a neutral periodic cell of the ideal crystal, of fixed size, at 0 K, with no zero-point energy or spin–orbit coupling. The learned potential PET-OMat-S 1.0 proposed starting structures, and gives none of the values. r²SCAN relaxed them with quicker settings: a 2×2×2 k-mesh, a smearing of 0.2 eV, coarser grids, larger cores for a host's late metals, and plane waves that fade out around 390 eV. r²SCAN's energies are single points at those structures, on a 5×5×5 mesh (interpolated from a coarser one) with that cutoff at 390 eV and a search for lower electronic and magnetic states, and are extrapolated from a smearing of 0.1 eV to none. PBEsol, RPBE and optB86b-vdW gave single points on the coarse mesh, with spin only where r²SCAN has moments and with those structures stretched to each one's own lattice, and take r²SCAN's correction for the mesh.", "definitions": "A solution energy is that of putting one guest atom in the crystal, and is positive where that costs energy. The guest comes from rhombohedral Bi. A removed host atom goes to a reservoir at either of two limits. Each is where the host meets that pure element (hexagonal close-packed Ti; diamond-cubic Si) or, if that comes first, where the other element's vacancies cost nothing. Each method has its own limits, which are named as in r²SCAN. These are outer bounds, which ignore antisites, the host's other compounds and any that the guest would form. A relaxation volume is by how much the defect would swell the crystal at a fixed shape (which the bulk modulus also assumes), from the cell's pressure. The strain energy is roughly what that swelling would take off the solution energy, and hasn't been taken off. A route's highest saddle includes the making of any vacancy, and so is its activation energy in equilibrium, along its easiest direction. Routes and sites that aren't listed aren't compared, and may be lower.", "known_errors": "These solution energies haven't been checked against measurements. In compounds, activation energies were on average 51% off the measured ones, and 9 of 10 were too high. That misses our mark for the values. In tests, a final mesh 1.6 times as dense moved 9 solution energies by 0.03 eV on average (0.9% of their size, and 0.06 eV at most). Cells of twice the size moved 15 solution energies by 0.05 eV on average (1.4% of their size, and 0.19 eV at most). VASP in our DFT code's place moved 9 solution energies by 0.01 eV on average (0.3% of their size, and 0.03 eV at most).", "host": {"name": "Ti₅Si₃", "structure": "Mn₅Si₃ type", "space_group": "P6_3/mcm (193)", "r²SCAN lattice constants, Å": [7.444, 7.444, 5.113], "r²SCAN bulk modulus, GPa": 148, "supercell": "144 sites, at least 12.89 Å from their images", "formation energy, eV per atom": {"r²SCAN": -0.81, "PBEsol": -0.84, "RPBE": -0.75, "optB86b-vdW": -0.78}, "r²SCAN chemical potentials, in eV from the pure elements'": {"Ti-rich": {"Ti": 0.0, "Si": -2.17}, "Si-rich": {"Ti": -1.3, "Si": 0.0}}}, "sites": {"on the Ti site": {"solution energy, eV": {"against pure Ti": {"r²SCAN": 3.65, "PBEsol": 3.23, "RPBE": 3.38, "optB86b-vdW": 3.28}, "Ti-rich": {"r²SCAN": 3.65, "PBEsol": 3.23, "RPBE": 3.38, "optB86b-vdW": 3.28}, "Si-rich": {"r²SCAN": 2.35, "PBEsol": 1.89, "RPBE": 2.18, "optB86b-vdW": 2.04}}, "agreement": "r²SCAN, PBEsol, RPBE and optB86b-vdW put its value against pure Ti from 3.23 to 3.65 eV, a spread of 12% of r²SCAN's value.", "in r²SCAN": {"guest's nearest atoms' distances, Å": {"Si": [2.74, 2.74, 3.06, 3.11, 3.12], "Ti": [3.06, 3.06, 3.16, 3.16, 3.16, 3.16, 3.25, 3.25, 3.25, 3.25]}, "guest's moment, μB": 0.0, "relaxation volume, Å³": 9.7, "those distances in the perfect crystal, Å": {"Si": [2.56, 2.56, 2.66, 2.77, 2.77], "Ti": [3.12, 3.12, 3.12, 3.12, 3.16, 3.16, 3.16, 3.16, 3.23, 3.23]}, "guest's distance from the site, Å": 0.26, "largest move of a host atom, Å": 0.25, "strain energy of the fixed cell, eV": 0.02, "atoms around the guest (x y z from it, Å)": "Si -2.43 -1.28 0.00; Si 2.32 1.46 0.00; Ti -2.73 1.37 0.00; Ti 0.18 3.05 0.00; Si 1.53 -2.65 0.00; Si 0.69 -1.19 -2.79; Si 0.69 -1.19 2.80; Ti -1.74 -0.25 -2.62; Ti -1.74 -0.24 2.62; Ti 1.09 1.39 -2.62; Ti 1.09 1.39 2.62; Ti -0.76 -2.88 -1.29; Ti -0.76 -2.88 1.29; Ti 2.88 -0.78 -1.29; Ti 2.88 -0.78 1.29", "each Wyckoff site's energy over the lowest, with the quicker settings, eV": [["4d", 1.22], ["6g", 0.0]]}}, "on the Si site": {"solution energy, eV": {"against pure Si": {"r²SCAN": 2.27, "PBEsol": 2.24, "RPBE": 2.36, "optB86b-vdW": 2.2}, "Ti-rich": {"r²SCAN": 0.1, "PBEsol": 0.0, "RPBE": 0.36, "optB86b-vdW": 0.13}, "Si-rich": {"r²SCAN": 2.27, "PBEsol": 2.24, "RPBE": 2.36, "optB86b-vdW": 2.2}}, "agreement": "r²SCAN, PBEsol, RPBE and optB86b-vdW put its value against pure Si from 2.20 to 2.36 eV, a spread of 7% of r²SCAN's value.", "in r²SCAN": {"guest's nearest atoms' distances, Å": {"Ti": [2.68, 2.68, 2.74, 2.74, 2.74, 2.74, 2.83, 2.9, 2.9], "Si": [3.08, 3.08]}, "guest's moment, μB": 0.0, "relaxation volume, Å³": 12.7, "those distances in the perfect crystal, Å": {"Ti": [2.56, 2.56, 2.63, 2.63, 2.63, 2.63, 2.66, 2.77, 2.77], "Si": [3.02, 3.02]}, "guest's distance from the site, Å": 0.04, "largest move of a host atom, Å": 0.16, "strain energy of the fixed cell, eV": 0.03, "atoms around the guest (x y z from it, Å)": "Ti 2.53 -0.90 0.00; Ti -0.48 -2.64 0.00; Ti 1.50 1.88 -1.32; Ti -2.38 -0.36 -1.32; Ti 1.50 1.88 1.32; Ti -2.38 -0.36 1.32; Ti -1.41 2.45 0.00; Ti 0.53 -0.92 -2.70; Ti 0.53 -0.92 2.70; Si -0.83 1.43 -2.60; Si -0.83 1.43 2.60"}}}, "compared": {"Ti-rich": {"lowest of these sites": {"r²SCAN": "Si site", "PBEsol": "Si site", "RPBE": "Si site", "optB86b-vdW": "Si site"}, "each route's highest saddle over the guest on its lowest site, eV": {"by Ti vacancies": {"r²SCAN": 8.47, "PBEsol": 8.3, "RPBE": 7.59, "optB86b-vdW": 7.98}}}, "Si-rich": {"lowest of these sites": {"r²SCAN": "Si site", "PBEsol": "Ti site", "RPBE": "Ti site", "optB86b-vdW": "Ti site"}, "each route's highest saddle over the guest on its lowest site, eV": {"by Ti vacancies": {"r²SCAN": 3.69, "PBEsol": 3.73, "RPBE": 3.37, "optB86b-vdW": 3.6}}}}, "run_times": ["r²SCAN relaxation of the perfect supercell, in our DFT code (144 atoms): 132 s on 16 vCPUs (AMD EPYC).", "r²SCAN single points at the full cutoff, on the fine mesh with a search for lower electronic states, and on the coarse mesh, in our DFT code (144 atoms): 1,320 s on 32 vCPUs (AMD EPYC).", "single points in PBEsol, RPBE, optB86b-vdW, in our DFT code (144 atoms): 230 s on 8 vCPUs (AMD EPYC).", "relaxations of a reference crystal or molecule in each functional, in our DFT code, 8 runs (2 to 16 atoms): 5 to 50 s each on 8 vCPUs (AMD EPYC, Intel Xeon 6975P-C).", "a search for single sites' forms with the learned potential PET-OMat-S 1.0, which only proposes structures, 2 runs (144 atoms): 39 to 93 s each on 4 vCPUs (Intel Xeon).", "r²SCAN relaxations of one site, in our DFT code, 2 runs (144 atoms): 171 to 330 s each on 8 vCPUs (AMD EPYC 9755).", "r²SCAN single points at the full cutoff, on the fine mesh with a search for lower electronic states, and on the coarse mesh, in our DFT code, 2 runs (144 atoms): 71 to 130 s each on one H100.", "single points in PBEsol, RPBE, optB86b-vdW, in our DFT code, 2 runs (144 atoms): 11 to 14 s each on one H100."]}